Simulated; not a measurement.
{"formula": "Sr2InAlS5", "space_group": "Cmc2_1", "property": "surface energy and band edges", "of": {"face": "(0 0 1)", "terminations": ["half a plane of Sr, with half a plane of S at 0.09 Å and S at 1.70 Å beneath it as cut", "half a plane of S, with half a plane of Sr at 0.10 Å and S at 1.32 Å beneath it as cut"]}, "method": {"name": "r²SCAN on a slab", "program": "dft"}, "notes": ["The cut isn't flat, but goes round some atoms.", "The cut breaks 13.1 Sr–S (2.97 to 3.39 Å) and 2.9 In–S (2.60 Å) bonds per nm², besides 2.9 Sr–S (3.61 Å) contacts, for the two new faces together.", "The slab's two sides differ, so its energy and stress are their means, and any pair of numbers is in the order of the terminations.", "The slab is bare and stoichiometric. A learned potential (PET-OMat) chose its cut.", "The remaining notes are on the crystal's structure and ground state.", "The gap in r²SCAN is typically 20 to 30% too narrow, by our tests."], "caution": "Some of these results are doubtful; see the notes after them.", "values": {"mean_surface_energy_J_per_m2": null, "ionisation_energy_eV": null, "electron_affinity_eV": null}, "structure": {"cell": {"a": 3.877, "b": 17.774, "c": 12.196}, "sites": [["Sr", "4a", 0, 0.1128, 0], ["Sr", "4a", 0, 0.1242, 0.3657], ["In", "4a", 0, 0.2164, 0.6502], ["Al", "4a", 0, 0.4386, 0.2406], ["S", "4a", 0, 0.0476, 0.6396], ["S", "4a", 0, 0.2865, 0.0078], ["S", "4a", 0, 0.3161, 0.2968], ["S", "4a", 0, 0.3557, 0.6791], ["S", "4a", 0, 0.4984, 0.3992]], "relaxed_in": "r²SCAN", "starting_structure": "a calculated one from the Alexandria database", "slab": {"atoms": 72, "thickness_A": 24.4, "surface_cell": {"a": 7.75, "b": 9.1, "gamma": 77.7}}}, "ground_state": {"method": "r²SCAN", "program": "dft", "energy_above_hull_meV_per_atom": 23, "magnetic_order": "none"}, "notes_on_the_results": {"notes": ["As cut, the slab has an electric field inside, from a polar cut or from charge that passes between its sides, and it wasn't relaxed. Another termination of this face needn't have one. Such a field tilts a slab's levels, and makes its energy depend on its thickness. So its figures are unreliable, and none is given as a value."], "on_the_method": {"known_error": "None applies, since it gives no value."}}, "run_times": {"this_property": ["The learned potential PET-OMat, first guess at the structure, which DFT may not use (18 atoms): 9 s on 4 vCPUs (Intel Xeon).", "The learned potential PET-OMat, screening and relaxations of candidate slabs, 4 runs (at most 128 atoms): from 35 s (1 face) to 7.7 min (15 faces) on 16 vCPUs (AMD EPYC), summing to 13 min.", "r²SCAN relaxation in a fixed cell, 8 runs (cell with vacuum): from 18 s (36 atoms, 10 k-points, 7 steps) to 3.6 min (162 atoms, 2 k-points, 11 steps) on 16 vCPUs (AMD EPYC), summing to 9.9 min.", "r²SCAN single point, 6 runs: from 23 s (18 atoms, 36 k-points) to 60 s (36 atoms, 12 k-points, cell with vacuum) on 4 vCPUs (AMD EPYC), summing to 3.8 min.", "r²SCAN single point, 19 runs: from 13 s (18 atoms, 52 k-points) to 4.2 min (108 atoms, 28 k-points, cell with vacuum) on 16 vCPUs (AMD EPYC), summing to 26 min.", "r²SCAN single point with band energies, 4 runs (cell with vacuum): from 63 s (54 atoms, 12 k-points, bands at 21 k-points) to 5.6 min (162 atoms, 4 k-points, bands at 12 k-points) on 16 vCPUs (AMD EPYC), summing to 13 min.", "r²SCAN single point with band energies, 2 runs (18 atoms, bands at 1 k-point): 14 s (20 k-points) and 16 s (24 k-points) on 4 vCPUs (AMD EPYC).", "HSE06 single point, 4 runs: from 18 s (18 atoms, 24 k-points) to 90 s (108 atoms, 1 k-point, cell with vacuum) on 16 vCPUs (AMD EPYC), summing to 3.7 min.", "Together these used 18 vCPU-hours.", "These runs were for 7 cuts of its faces together."]}}